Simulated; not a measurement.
{"formula": "Ca4Sb3", "space_group": "I-43d", "property": "electric field gradients and quadrupole couplings", "method": {"name": "r²SCAN+rVV10", "program": "dft", "known_error": "In our tests on 74 crystals, 83 quadrupole couplings of various elements lay typically 10% from the measured ones, and within 25% four times in five, though small ones can be far off."}, "notes": ["The gradients are for atoms at rest. Vzz is the tensor's principal value of largest size. A coupling is the size of eQVzz/h, for the isotope's tabulated quadrupole moment Q (Stone, IAEA, INDC(NDS)-0833, 2021).", "Spin–orbit coupling is left out, which can move the gradients at and beside Sb. In our tests it moved some heavy elements' by next to nothing, and Bi's in Bi₂Se₃ by over half."], "caution": "Some of these results are doubtful; see the notes after them.", "values": {"sites": {"Ca": {"Vzz_1e21_V_per_m2": -0.61, "asymmetry": 0.0, "isotope": "43Ca", "quadrupole_coupling_size_MHz": 0.606, "highest_NQR_line_MHz": 0.13}, "Sb": {"Vzz_1e21_V_per_m2": 5.02, "asymmetry": 0.0, "Vzz_axis": "along ⟨100⟩", "isotope": "121Sb", "quadrupole_coupling_size_MHz": 66.0, "highest_NQR_line_MHz": 19.8}}}, "structure": {"cell": {"a": 9.426}, "sites": [["Ca", "16c", 0.0744, 0.0744, 0.0744], ["Sb", "12a", 0.375, 0, 0.25]], "relaxed_in": "r²SCAN+rVV10", "starting_structure": "a calculated one, made by putting other elements into a structure from the Materials Project or the Crystallography Open Database and relaxing it with the learned potential PET-OMat"}, "ground_state": {"method": "r²SCAN+rVV10", "program": "dft", "energy_above_hull_meV_per_atom": 25, "magnetic_order": "none"}, "notes_on_the_results": {"notes": ["Among the atoms of Sb, Vzz lies along 3 different directions.", "By Löwdin's projections, Sb's p orbital along the axis of Vzz holds 1.36 electrons, and the two across it 1.39 each on average. These counts move charge from anions to cations, so they compare only between sites with like neighbours, and to about 0.03 electron. In our tests an imbalance of under 0.2 electron followed the gradient poorly.", "At Ca, a coarser mesh of k-points may change the gradient by up to a quarter, or by 0.04 × 10²¹ V/m² where it is small.", "The remaining notes are on the crystal's structure and ground state.", "The crystal lies 25 meV per atom above another structure of this formula, one built by analogy with a form of Ca₄As₃, in space group Pbam."]}, "run_times": {"this_property": ["r²SCAN+rVV10 single point with electric field gradients (14 atoms, 8×8×8 k-mesh): 16 s on 16 vCPUs (AMD EPYC).", "r²SCAN+rVV10 single point with electric field gradients (14 atoms, 6×6×6 k-mesh): 55 s on 4 vCPUs (Intel Xeon).", "r²SCAN+rVV10 single point (14 atoms, 6×6×6 k-mesh): 54 s on 4 vCPUs (Intel Xeon).", "Together these used 12 vCPU-minutes."]}}